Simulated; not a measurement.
{"material": "amorphous As₃₁Ge₁₂Sb₉Se₄₈", "family": "infrared chalcogenide glasses", "design": {"base": "Se", "second": "As", "second_percent": 31, "third": "Sb", "third_percent": 9, "fourth": "Ge", "fourth_percent": 12}, "nominal_atomic_percent": {"As": 31.0, "Ge": 12.0, "Sb": 9.0, "Se": 48.0}, "method": "One cell of this glass, which learned potentials quenched from the melt and DFT then relaxed. One cell's values scatter about the glass's. The melts were cooled under a load, which was chosen to bring six trial glasses near their measured densities. So fast a quench leaves more disorder than a real glass has, and the composition may really crystallise or unmix. VASP then calculated the cells in r²SCAN+rVV10 at one k-point, without spin. A cell counts as relaxed if no force is over 0.15 eV/Å. A learned potential proposes how the ions follow a strain or a field, and directions in which it slides are pinned. That can leave one cell's modulus a fifth too high. The moduli are Voigt's averages, an upper bound. Neighbours are counted within 0.4 Å of the sum of their covalent radii but not across four-membered rings, and their means are over the atoms. The mean bond length averages each kind of bond's median. The formation energy is from the elements' crystals and molecules, whose runs had their own cutoff and k-meshes, with no correction. The electrons' responses are plain r²SCAN's. The spectrum is of independent electrons on a finer mesh, with the empty bands raised by HSE06's shift. Tauc's line is fitted where α is 100,000 to 400,000 per cm. The index is at 1550 nm, from that spectrum alone. The index leaves out the defects' absorption, below the Tauc gap or under 0.25 eV in r²SCAN. A nearly gapless cell's index can be a fifth from the others'.", "check_against_measurements": {"summary": "Against measurements on chalcogenide films and glasses, this method's mean error, and its root-mean-square error in a change, were: density 3% low and 4% (32 cases, and 1 with no value); Young's modulus 14% low and 20% (32 cases); index 7% high and 11% (18 cases); dielectric constant κ 4% high and 24% (8 cases, and 2 with no value); Tauc gap 22% low and 29% (27 cases). Over amorphous materials of all sorts, they were 1% high and 2% for 50 bond lengths, and 1% high and 13% for 53 coordination numbers. Between like materials the Tauc gap did no better than predicting no change. There were too few cases to judge dielectric constant κ. No formation energy or thermal conductivity was compared.", "properties": {"density": {"bar": "met", "least_change_taken_as_resolved": "10%"}, "Young's modulus": {"bar": "missed, with an error in a change of 20%, against a bar of 13% and 44% for predicting no change", "least_change_taken_as_resolved": "22%"}, "refractive index": {"bar": "missed, with an error in a change of 11%, against a bar of 3.5% and 22% for predicting no change", "least_change_taken_as_resolved": "13%"}, "mean bond length": {"bar": "missed, with an error in a change of 2.7% among films, against a bar of 2% and 22% for predicting no change", "least_change_taken_as_resolved": "4%"}, "mean coordination number": {"bar": "missed, with an error in a change of 13% (15% among films), against a bar of 10% and 69% for predicting no change", "least_change_taken_as_resolved": "17%"}}, "failed": {"Tauc gap, between like materials": "an error in a change of 29%, against a bar of 9% and 24% for predicting no change"}}, "atoms_in_the_cell": {"As": 31, "Ge": 12, "Sb": 9, "Se": 48}, "density_g_per_cm3": 4.67, "youngs_modulus_gpa": 22.323, "mean_coordination": 2.66, "mean_bond_length_angstrom": 2.482, "formation_energy_ev_per_atom": -0.081, "static_dielectric_constant": 13.038, "refractive_index": 3.079, "tauc_gap_ev": 1.297, "bulk_modulus_gpa": 16.361, "shear_modulus_gpa": 8.771, "electronic_dielectric_constant": 8.897, "hse06_gap_between_levels_at_gamma_ev": 1.088, "failures": [], "structure_from_the_learned_potential": {"cubic_cell_side_angstrom": 14.185, "positions_angstrom": {"As": [[1.252, 11.33, 9.851], [9.914, 6.656, 0.865], [1.762, 4.229, 6.003], [3.698, 6.797, 12.463], [1.697, 8.932, 10.081], [1.499, 4.262, 11.006], [10.07, 9.162, 9.51], [12.497, 2.819, 5.632], [8.494, 1.698, 0.453], [5.836, 8.052, 12.116], [13.979, 3.726, 7.46], [6.813, 3.492, 0.01], [3.037, 10.689, 3.523], [4.853, 10.741, 10.57], [4.501, 10.012, 12.867], [2.306, 8.866, 12.484], [1.274, 12.365, 4.147], [13.802, 0.814, 4.878], [12.226, 8.047, 9.598], [6.208, 12.458, 1.797], [7.384, 1.736, 8.035], [11.588, 5.887, 10.724], [7.263, 11.665, 10.701], [6.519, 6.997, 0.113], [8.552, 11.716, 2.494], [4.038, 0.662, 4.225], [3.818, 3.658, 7.288], [3.614, 5.614, 0.658], [8.749, 7.704, 7.838], [2.087, 6.579, 6.753], [0.377, 12.189, 1.847]], "Ge": [[9.08, 4.806, 2.307], [3.887, 1.249, 6.667], [11.588, 5.924, 4.233], [6.644, 0.732, 1.798], [11.328, 13.033, 4.261], [13.899, 10.57, 4.716], [8.646, 4.48, 9.653], [0.642, 1.669, 8.428], [0.091, 7.756, 5.968], [9.234, 0.056, 10.874], [1.131, 0.18, 0.928], [9.913, 11.3, 13.09]], "Sb": [[4.026, 8.588, 8.77], [9.637, 8.921, 5.488], [6.534, 11.079, 6.926], [1.066, 14.132, 11.852], [12.074, 2.838, 10.289], [3.387, 7.191, 4.448], [13.137, 8.786, 12.048], [0.263, 3.763, 0.547], [5.592, 4.395, 5.335]], "Se": [[13.502, 0.761, 13.637], [6.998, 2.846, 10.163], [1.362, 6.116, 1.238], [12.094, 6.828, 6.379], [2.229, 3.327, 13.093], [8.144, 8.256, 1.369], [13.042, 0.48, 9.485], [14.146, 9.913, 6.985], [3.562, 5.487, 10.489], [12.533, 0.332, 2.848], [6.263, 1.413, 4.112], [10.282, 1.915, 11.95], [6.771, 4.538, 2.206], [10.446, 3.606, 8.37], [8.994, 13.415, 4.158], [9.832, 12.856, 0.715], [11.255, 9.472, 13.736], [5.493, 0.237, 8.141], [4.583, 7.745, 1.356], [9.253, 5.962, 11.429], [7.085, 13.816, 11.816], [2.386, 2.304, 9.932], [7.766, 10.312, 12.625], [5.1, 1.836, 0.345], [11.687, 10.749, 3.737], [1.507, 2.172, 2.255], [3.654, 4.719, 3.57], [9.385, 5.196, 4.64], [12.848, 6.227, 12.727], [3.957, 10.42, 6.884], [0.308, 8.486, 3.676], [10.307, 10.505, 7.495], [7.363, 5.7, 8.086], [11.651, 7.415, 2.348], [0.244, 11.627, 12.017], [10.75, 12.368, 11.139], [5.532, 6.947, 5.859], [9.055, 0.034, 8.509], [2.355, 10.857, 1.257], [4.925, 12.377, 3.906], [7.027, 9.137, 8.632], [1.853, 0.037, 7.213], [12.392, 13.568, 6.299], [13.189, 4.246, 3.8], [3.382, 12.536, 10.132], [7.286, 9.823, 4.798], [2.926, 13.843, 13.662], [10.162, 2.74, 1.79]]}}, "structure_relaxed_by_dft": {"cubic_cell_side_angstrom": 14.216, "positions_angstrom": {"As": [[1.258, 11.183, 9.924], [9.736, 6.407, 0.989], [1.899, 4.298, 6.203], [3.743, 6.596, 12.536], [1.849, 8.813, 10.165], [1.539, 4.377, 10.947], [10.305, 9.815, 9.211], [12.62, 2.728, 5.6], [8.294, 1.632, 0.654], [5.874, 7.839, 12.121], [13.981, 3.842, 7.416], [6.37, 3.241, 0.475], [3.331, 10.762, 3.194], [4.925, 10.684, 10.617], [4.705, 9.882, 12.898], [2.494, 8.775, 12.55], [1.512, 12.296, 3.932], [14.054, 0.86, 4.665], [12.298, 8.372, 9.518], [6.442, 12.234, 1.988], [7.301, 1.643, 8.314], [11.427, 6.1, 10.227], [7.301, 11.67, 10.603], [6.418, 6.893, 0.147], [8.713, 11.407, 2.627], [4.559, 2.113, 4.635], [3.688, 3.752, 7.848], [3.333, 5.719, 1.187], [9.053, 7.948, 8.092], [2.115, 6.667, 6.902], [0.816, 12.394, 1.544]], "Ge": [[8.822, 4.739, 2.612], [3.881, 1.448, 6.937], [11.552, 5.883, 4.303], [6.809, 0.46, 2.262], [11.625, 12.926, 4.046], [14.16, 10.49, 4.438], [8.223, 4.577, 9.681], [0.497, 1.77, 8.402], [0.151, 7.767, 5.942], [9.22, 0.019, 11.091], [1.113, 0.475, 0.644], [10.008, 11.236, 13.092]], "Sb": [[4.217, 8.55, 8.813], [9.764, 8.981, 5.663], [6.479, 11.081, 6.623], [0.684, 14.033, 11.598], [11.677, 2.965, 10.151], [3.502, 7.359, 4.651], [13.242, 8.705, 12.03], [0.176, 4.043, 0.304], [5.853, 4.086, 6.259]], "Se": [[13.411, 0.855, 13.451], [6.887, 2.698, 10.433], [1.06, 6.474, 0.75], [12.211, 6.797, 6.429], [2.252, 3.555, 13.082], [8.108, 8.199, 1.255], [12.678, 0.724, 9.169], [0.01, 9.996, 6.773], [3.682, 5.445, 10.402], [12.606, 0.412, 2.724], [6.723, 1.069, 4.586], [10.148, 2.001, 12.015], [6.478, 4.464, 2.586], [9.932, 3.582, 8.278], [9.265, 13.154, 4.219], [9.696, 12.703, 0.731], [11.399, 9.451, 13.771], [5.373, 0.153, 8.326], [4.57, 7.811, 1.452], [9.284, 5.937, 11.375], [7.124, 13.646, 12.057], [2.056, 2.145, 10.168], [8.118, 10.049, 12.211], [4.939, 1.418, 1.106], [12.04, 10.704, 3.373], [1.44, 2.428, 2.039], [2.817, 5.133, 3.501], [9.366, 5.211, 4.892], [12.812, 6.077, 12.195], [3.929, 10.265, 6.85], [0.39, 8.267, 3.609], [10.461, 11.055, 7.112], [6.726, 5.842, 8.489], [11.56, 7.233, 2.315], [0.266, 11.43, 12.118], [10.983, 12.617, 11.432], [5.816, 6.566, 5.439], [8.982, 14.111, 8.738], [3.078, 11.728, 0.971], [5.044, 12.339, 3.974], [7.127, 9.314, 8.544], [1.786, 0.185, 7.145], [12.82, 13.421, 6.02], [13.11, 4.196, 3.752], [3.382, 12.411, 10.106], [7.367, 9.565, 4.746], [2.748, 14.142, 13.182], [9.954, 2.732, 1.94]]}}, "run_times": ["melt and quench on a learned NEP in LAMMPS, and an anneal on PET-MAD-S 1.6, 6 runs (100 atoms): 1,123 to 1,173 s each on 4 vCPUs (AMD EPYC).", "r²SCAN+rVV10 relaxation in VASP, 6 runs (100 atoms): 500 to 1,314 s each on 16 vCPUs (AMD EPYC, Intel Xeon).", "r²SCAN response to a field in VASP, 4 runs (100 atoms): 933 to 2,833 s each on 16 vCPUs (AMD EPYC, Intel Xeon).", "r²SCAN+rVV10 force constants in VASP, 4 runs (100 atoms): 426 to 806 s each on 16 vCPUs (AMD EPYC).", "r²SCAN+rVV10 elastic constants in VASP, 6 runs (100 atoms): 738 to 1,277 s each on 16 vCPUs (AMD EPYC, Intel Xeon).", "HSE06 levels in VASP, 4 runs (100 atoms): 172 to 242 s each on 16 vCPUs (AMD EPYC, Intel Xeon).", "r²SCAN optical spectrum in VASP, 4 runs (100 atoms): 324 to 940 s each on 16 vCPUs (AMD EPYC, Intel Xeon)."]}